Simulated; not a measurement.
{"material": "amorphous SiO₂/largely crystalline HfO₂ with an oxide layer of 75% Be and 25% Mg", "family": "dipole layers between amorphous silica and largely crystalline hafnia", "design": {"dopant": "Be", "codopant": "Mg", "share": 25}, "added_cations_1e14_per_cm2": {"Be": 5.44, "Mg": 1.81}, "method": "Learned potentials made this structure. NEP89 quenched the two films, and PET-MAD relaxed them, and then, with every mass set to 25 u, melted the middle of the stack at 5000 K, held it at 3200 K for 4.5 ps, cooled it to 1400 K in 9 ps and then to 100 K, and relaxed it. r²SCAN at 500 eV (PAW, Γ point, dipole correction) then relaxed it for up to 12 steps, towards 0.12 eV/Å. Atoms tagged 0 stayed where the potentials put them, and those tagged 2 moved as one body. The undoped stacks' and crystalline oxides' values were calculated beforehand in the DFT code, with the same PAW files. A threshold shift is the vacuum step of a blank, which is the same stack with a layer of HfO₂, less this stack's.", "check_against_measurements": "This method missed its check: for six elements, differences between mean shifts were 0.32 V off, where 0.25 was allowed and predicting no change gives 0.44. That supports a large change's direction, and not its size. The other quantities are unchecked. No measured shift was compared for Be.", "limits": "There is no silicon channel, gate metal or fixed charge, and the layer was put at the interface by hand. The potentials have no explicit long-range electrostatics. PET-MAD's energies favour large dipoles more than r²SCAN's do, so it probably exaggerates differences between layers. The slab's free faces can set its gap. The melt's height is fixed by an assumed volume for each oxide, which the added thickness mostly repeats.", "note": "This is one small glass. Its step scatters from glass to glass by 0.6 to 1.2 V, depending on the layer, so only the mean of many is a prediction. A state's shares are as the DFT code divides it among the atoms, and another division would give other shares.", "zero_of_the_shifts": "The blank only adds HfO₂ to HfO₂, which should shift nothing, yet its vacuum step lies 0.26 ± 0.05 V from that of the stack with no layer, for an unknown cause. So the zero of these shifts is unsure by about that much, and those from the blank were mostly more negative than the measured ones.", "threshold_shift_of_all_cells_V": {"mean": 0.016, "standard_error": 0.08, "cells": 127, "mean_from_the_stack_with_no_layer": 0.277}, "r2SCAN": {"vacuum_step_hafnia_less_silica_eV": -0.939, "slab_gap_eV": 4.272, "highest_filled_state_shares": {"Si": 0.01, "O": 0.94, "Hf": 0.04, "Mg": 0.0, "Be": 0.01}, "lowest_empty_state_shares": {"Si": 0.0, "O": 0.4, "Hf": 0.59, "Mg": 0.0, "Be": 0.0}, "threshold_shift_V": -0.893, "largest_force_left_eV_per_angstrom": 0.091, "dopants": {"Be": {"effective_coordination_number": 3.14, "oxygen_bond_angstrom": 1.56, "share_of_its_oxygens_on_Si": 0.21, "share_of_its_oxygens_on_Hf": 0.79}, "Mg": {"effective_coordination_number": 4.4, "oxygen_bond_angstrom": 2.058, "share_of_its_oxygens_on_Si": 0.44, "share_of_its_oxygens_on_Hf": 0.78}}, "Si_O_Si_bridges": 43, "oxygens_on_one_Si": 10, "O_O_bonds": 0}, "structure_from_the_learned_potentials": {"cell_angstrom": [10.5, 10.5, 28.0], "elements": "Si O O O O Si O Si O O O O O O O O Si O O O O Si Si O Si Si Si Si O O O O O O O O O Si O O O Si Si O O O Si O Si Si Si Si O O Si O O O O O O O Si Si O O Si Si O Si O O Hf O O O Hf O O Hf O Hf Hf Hf O O O Hf Hf Hf O O O O O O O O O O O Hf O Hf Hf O O O Hf Hf O Hf O Hf O O O O O Hf Hf O O O O O Hf O O O O Hf Hf O Hf O O O O O O O Hf Hf O O O O Mg Be Be O Be Be Be Be O Mg O O", "tags": "1111100110011010000000000111011101111111110010011001101101101011000000012121111111212112121212121221222211211111112122222122211122122111222212221111111111111111", "positions_angstrom": [[1.093, 8.738, 12.392], [6.053, 4.331, 11.595], [7.959, 9.992, 13.375], [0.976, 5.436, 12.61], [4.153, 0.084, 10.557], [8.188, 0.898, 6.973], [1.486, 5.811, 5.324], [2.708, 0.241, 11.202], [0.947, 7.695, 11.164], [5.612, 6.841, 7.321], [10.018, 4.666, 8.584], [8.193, 3.363, 10.282], [8.266, 5.904, 11.216], [2.063, 1.444, 7.944], [8.433, 8.848, 10.846], [3.98, 1.221, 5.996], [5.26, 0.381, 6.566], [0.76, 6.857, 7.64], [5.217, 0.581, 8.167], [10.128, 4.132, 6.077], [8.543, 2.496, 7.3], [6.962, 6.324, 8.12], [1.515, 7.2, 6.234], [6.756, 0.891, 6.161], [4.861, 9.972, 9.275], [1.661, 6.233, 11.342], [9.346, 2.259, 10.689], [10.334, 2.867, 13.543], [9.312, 0.175, 5.999], [5.928, 2.519, 18.648], [6.809, 7.529, 15.433], [2.991, 6.547, 12.316], [3.102, 7.544, 6.447], [10.378, 9.786, 12.35], [5.385, 5.549, 13.976], [3.738, 3.695, 12.98], [6.234, 9.4, 9.874], [2.906, 2.294, 13.172], [1.621, 10.366, 10.08], [10.338, 1.697, 9.482], [6.543, 5.402, 9.376], [5.305, 4.185, 12.997], [1.259, 4.335, 6.038], [4.125, 8.691, 8.582], [1.675, 5.56, 9.901], [7.865, 5.227, 7.254], [2.407, 1.551, 6.314], [3.616, 6.142, 18.938], [5.888, 7.21, 14.055], [0.943, 5.465, 8.461], [9.067, 4.085, 7.333], [7.707, 9.147, 9.317], [6.112, 3.068, 13.888], [0.387, 9.993, 7.864], [8.798, 10.042, 12.03], [3.829, 1.188, 13.881], [1.448, 0.438, 5.618], [8.562, 0.925, 11.223], [1.427, 2.38, 13.914], [7.754, 7.709, 8.552], [10.212, 2.866, 11.908], [8.077, 10.421, 8.318], [7.334, 4.737, 10.65], [1.98, 6.281, 13.649], [0.643, 8.482, 5.681], [5.111, 9.277, 6.242], [0.287, 9.986, 6.24], [4.492, 8.036, 7.125], [2.027, 2.975, 5.58], [0.948, 0.635, 8.865], [1.867, 4.512, 7.541], [2.541, 1.76, 11.676], [8.428, 9.676, 21.137], [7.11, 2.44, 16.27], [4.547, 9.669, 22.623], [3.587, 8.01, 17.055], [9.957, 0.917, 18.44], [6.036, 9.77, 18.346], [9.456, 1.668, 14.203], [2.354, 6.219, 17.177], [7.691, 5.181, 15.318], [4.818, 8.071, 18.588], [0.593, 0.914, 22.234], [4.291, 10.071, 14.933], [7.312, 0.927, 20.854], [8.744, 8.012, 17.029], [1.723, 4.312, 17.546], [5.844, 0.922, 22.248], [6.143, 4.027, 15.702], [3.185, 6.16, 21.143], [3.437, 9.736, 19.049], [1.738, 9.662, 22.662], [3.374, 2.594, 18.937], [4.547, 6.164, 22.625], [4.468, 4.572, 16.761], [1.739, 6.159, 22.662], [2.447, 9.635, 12.363], [6.992, 6.176, 22.676], [1.742, 2.661, 22.661], [0.869, 6.327, 18.69], [4.597, 4.419, 20.66], [0.595, 7.912, 22.238], [4.593, 0.917, 20.662], [0.594, 4.412, 22.237], [2.125, 9.745, 17.317], [3.848, 0.434, 16.799], [4.55, 2.671, 22.617], [6.246, 10.394, 15.186], [8.081, 9.278, 15.412], [10.117, 7.942, 18.532], [8.651, 9.685, 19.109], [4.718, 0.966, 18.545], [9.974, 4.214, 14.268], [10.365, 4.494, 18.568], [9.84, 0.926, 20.65], [6.962, 4.42, 17.699], [9.844, 7.921, 20.655], [4.597, 7.912, 20.665], [9.797, 9.676, 22.608], [5.844, 4.422, 22.25], [8.43, 6.175, 21.143], [1.042, 7.93, 16.766], [7.315, 7.924, 20.857], [6.993, 2.673, 22.67], [6.99, 9.673, 22.667], [8.376, 0.157, 16.926], [5.141, 4.566, 18.601], [6.094, 6.592, 18.278], [2.066, 0.912, 20.846], [9.798, 6.17, 22.616], [8.637, 2.579, 18.787], [8.428, 2.676, 21.139], [3.183, 9.663, 21.144], [0.68, 9.648, 18.787], [7.781, 6.256, 17.119], [9.543, 5.026, 16.842], [9.842, 4.424, 20.654], [2.07, 7.911, 20.853], [7.315, 4.429, 20.859], [2.066, 4.412, 20.848], [0.657, 2.589, 18.875], [9.8, 2.672, 22.61], [5.846, 7.919, 22.252], [3.183, 2.664, 21.139], [1.172, 7.788, 13.769], [0.816, 0.828, 16.93], [4.63, 8.219, 14.184], [2.103, 9.73, 15.24], [7.39, 1.491, 14.546], [7.781, 7.229, 11.701], [7.335, 2.816, 17.859], [10.022, 9.33, 15.036], [7.562, 10.0, 18.086], [0.885, 8.59, 15.232], [2.027, 2.999, 18.288], [9.165, 4.674, 15.391], [2.329, 5.891, 15.13], [0.456, 0.603, 15.018], [8.788, 6.203, 19.001], [6.805, 7.47, 12.776]]}, "structure_after_r2SCAN": {"cell_angstrom": [10.5, 10.5, 28.0], "elements": "Si O O O O Si O Si O O O O O O O O Si O O O O Si Si O Si Si Si Si O O O O O O O O O Si O O O Si Si O O O Si O Si Si Si Si O O Si O O O O O O O Si Si O O Si Si O Si O O Hf O O O Hf O O Hf O Hf Hf Hf O O O Hf Hf Hf O O O O O O O O O O O Hf O Hf Hf O O O Hf Hf O Hf O Hf O O O O O Hf Hf O O O O O Hf O O O O Hf Hf O Hf O O O O O O O Hf Hf O O O O Mg Be Be O Be Be Be Be O Mg O O", "tags": "1111100110011010000000000111011101111111110010011001101101101011000000012121111111212112121212121221222211211111112122222122211122122111222212221111111111111111", "positions_angstrom": [[1.129, 8.782, 12.364], [6.112, 4.384, 11.595], [8.003, 10.021, 13.352], [1.052, 5.492, 12.602], [4.174, 0.101, 10.554], [8.188, 0.898, 6.973], [1.486, 5.811, 5.324], [2.731, 0.293, 11.192], [1.018, 7.738, 11.131], [5.612, 6.841, 7.321], [10.018, 4.666, 8.584], [8.224, 3.391, 10.266], [8.322, 5.946, 11.163], [2.063, 1.444, 7.944], [8.452, 8.879, 10.817], [3.98, 1.221, 5.996], [5.26, 0.381, 6.566], [0.76, 6.857, 7.64], [5.217, 0.581, 8.167], [10.128, 4.132, 6.077], [8.543, 2.496, 7.3], [6.962, 6.324, 8.12], [1.515, 7.2, 6.234], [6.756, 0.891, 6.161], [4.861, 9.972, 9.275], [1.723, 6.274, 11.32], [9.37, 2.284, 10.672], [10.393, 2.909, 13.504], [9.312, 0.175, 5.999], [6.024, 2.614, 18.608], [6.888, 7.61, 15.372], [3.067, 6.599, 12.27], [3.102, 7.544, 6.447], [10.398, 9.803, 12.288], [5.453, 5.62, 13.958], [3.794, 3.762, 12.955], [6.237, 9.392, 9.863], [2.968, 2.356, 13.132], [1.645, 10.393, 10.076], [10.341, 1.704, 9.457], [6.552, 5.407, 9.373], [5.36, 4.251, 12.99], [1.259, 4.335, 6.038], [4.125, 8.691, 8.582], [1.694, 5.576, 9.888], [7.865, 5.227, 7.254], [2.407, 1.551, 6.314], [3.723, 6.254, 18.893], [5.952, 7.284, 14.014], [0.943, 5.465, 8.461], [9.067, 4.085, 7.333], [7.709, 9.15, 9.306], [6.166, 3.134, 13.876], [0.387, 9.993, 7.864], [8.821, 10.072, 11.997], [3.893, 1.246, 13.83], [1.448, 0.438, 5.618], [8.578, 0.962, 11.21], [1.491, 2.443, 13.871], [7.754, 7.709, 8.552], [10.263, 2.894, 11.87], [8.077, 10.421, 8.318], [7.379, 4.77, 10.636], [2.07, 6.348, 13.621], [0.643, 8.482, 5.681], [5.111, 9.277, 6.242], [0.287, 9.986, 6.24], [4.492, 8.036, 7.125], [2.027, 2.975, 5.58], [0.948, 0.635, 8.865], [1.867, 4.512, 7.541], [2.592, 1.824, 11.636], [8.536, 9.778, 21.094], [7.213, 2.532, 16.238], [4.655, 9.771, 22.58], [3.687, 8.113, 17.011], [10.051, 1.019, 18.399], [6.138, 9.867, 18.3], [9.524, 1.705, 14.158], [2.446, 6.315, 17.146], [7.787, 5.264, 15.28], [4.917, 8.172, 18.547], [0.701, 1.016, 22.191], [4.366, 10.14, 14.901], [7.421, 1.029, 20.811], [8.825, 8.105, 16.998], [1.833, 4.414, 17.513], [5.953, 1.024, 22.204], [6.24, 4.112, 15.676], [3.293, 6.262, 21.1], [3.54, 9.834, 19.004], [1.846, 9.764, 22.618], [3.461, 2.68, 18.891], [4.656, 6.265, 22.582], [4.571, 4.651, 16.734], [1.848, 6.261, 22.619], [2.465, 9.706, 12.362], [7.101, 6.277, 22.632], [1.851, 2.762, 22.618], [0.977, 6.429, 18.67], [4.706, 4.521, 20.617], [0.704, 8.014, 22.195], [4.702, 1.019, 20.619], [0.703, 4.514, 22.194], [2.216, 9.837, 17.285], [3.939, 0.523, 16.755], [4.658, 2.773, 22.574], [6.309, 10.474, 15.155], [8.163, 9.352, 15.384], [10.214, 8.04, 18.494], [8.751, 9.781, 19.065], [4.814, 1.068, 18.498], [10.021, 4.255, 14.218], [10.473, 4.599, 18.527], [9.948, 1.028, 20.607], [7.067, 4.516, 17.67], [9.953, 8.022, 20.612], [4.706, 8.013, 20.622], [9.906, 9.777, 22.565], [5.952, 4.524, 22.206], [8.539, 6.277, 21.1], [1.121, 8.018, 16.734], [7.424, 8.025, 20.814], [7.101, 2.775, 22.626], [7.098, 9.775, 22.624], [8.469, 0.245, 16.877], [5.246, 4.672, 18.565], [6.196, 6.7, 18.231], [2.175, 1.014, 20.803], [9.907, 6.272, 22.573], [8.723, 2.673, 18.75], [8.537, 2.778, 21.096], [3.292, 9.765, 21.101], [0.781, 9.744, 18.757], [7.877, 6.346, 17.085], [9.658, 5.129, 16.796], [9.95, 4.526, 20.611], [2.179, 8.012, 20.81], [7.423, 4.53, 20.816], [2.175, 4.513, 20.805], [0.754, 2.684, 18.823], [9.909, 2.774, 22.567], [5.954, 8.021, 22.209], [3.291, 2.765, 21.096], [1.238, 7.843, 13.743], [0.904, 0.915, 16.891], [4.687, 8.282, 14.143], [2.181, 9.803, 15.208], [7.454, 1.558, 14.528], [7.828, 7.268, 11.653], [7.427, 2.91, 17.827], [10.105, 9.404, 14.994], [7.659, 10.093, 18.044], [0.969, 8.669, 15.204], [2.121, 3.092, 18.24], [9.259, 4.769, 15.356], [2.437, 5.969, 15.097], [0.54, 0.668, 14.986], [8.896, 6.303, 18.956], [6.847, 7.516, 12.716]]}, "run_times": ["melt and quench of 2 cells with the learned potential PET-MAD, 64 runs (160 atoms): 1,995 to 9,053 s each on 4 vCPUs (AMD EPYC, Intel Xeon).", "r²SCAN relaxation, 128 runs (160 atoms): 138 to 1,126 s each on 16 vCPUs (AMD EPYC, Intel Xeon).", "HSE06 single point, 4 runs (160 atoms): 583 to 738 s each on 16 vCPUs (Intel Xeon)."]}